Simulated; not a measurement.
{"material": "bilayer Ta₂NiSe₆", "family": "van der Waals bilayers", "design": {"layer": "Ta2NiSe6"}, "joint": "bilayer Ta₂NiSe₆", "method": "Two layers in vacuum, at 0 K, with their atoms and lattice relaxed in r²SCAN+rVV10 (PAW, 500 eV, and 700 eV for the lattice). They are also pressed up to 1.2 Å closer and relaxed again, and the lower minimum is kept. Stiffnesses are those between the layers' centres of mass, with each plane of atoms free to move as a whole, and that for shear is the mean of two directions. The parted layers keep the joint's lattice. Where a crystal has two unlike gaps that alternate, only one is calculated. Band gaps are found on a k-mesh, where any spin–orbit shift is r²SCAN's, and any shift to HSE06 is interpolated from a mesh that may be coarser. Energies and forces have no spin–orbit coupling or dipole correction. No other stacking, magnetic order or charge-density wave is sought.", "check_against_measurements": {"summary": "Against the shear modes of few-layer graphene, hBN and 18 stacks of chalcogenides, measured by Raman scattering or pump and probe, the mean shear stiffness was 38% off in a change between two of them, and it met the check's bar only without Bi₂Te₃ (Zhao et al., 2014), which had been set aside beforehand. It was too low in every case, and by 26 to 62% in the tellurides, among them MnBi₂Te₄ (Bartram et al., 2022), the only magnet or ternary, and one crystal's softer direction was threefold off (Froehlicher et al., 2017). Against breathing modes the normal stiffness was too low in 17 of 20 crystals, and most of its error is from Bi₂Te₃ and MnBi₂Te₄, whose measurements others contradict. The gap was 0.15 Å wider on average than 26 bulk crystals' (Crystallography Open Database), or 0.08 Å without the four whose outermost atoms are pnictogens. The work of separation missed its bar, and at 0.19 J/m² off in a change did no better than predicting none.", "properties": {"shear stiffness": {"bar": "met", "least_change_taken_as_resolved": "40%"}, "normal stiffness": {"bar": "missed, with an error in a change of 76% on all 20 crystals, against a bar of 28%, and 104% for predicting no change", "least_change_taken_as_resolved": "80%"}, "gap between the layers": {"bar": "missed, with an error in a change of 0.33 Å, against a bar of 0.15, and 0.64 for predicting no change", "least_change_taken_as_resolved": "0.35 Å"}}, "failed": {"work of separation": "an error in a change of 0.19 J/m², against a bar of 0.10 and 0.19 for predicting no change"}}, "start": "The layers began as they lie in a library's structure of the crystal, which a learned potential had relaxed. The library doesn't list that structure as measured. Their gap began at 2.81 Å. Once relaxed, they were pressed 1.2 Å closer and relaxed again, which led to the same energy, within 0.002 J/m².", "spins": "The spins began parallel. The cell's moment is 0.00 μB.", "k_mesh": [16, 6], "values": {"normal_stiffness_GPa_per_nm": 57.3, "breathing_mode_per_cm": 26.3, "breathing_mode_share_of_rigid_motion": 0.98, "shear_stiffness_GPa_per_nm": 19.8, "shear_modes_per_cm": [14.7, 15.7], "gap_between_outermost_nuclei_angstrom": 2.538, "nearest_atoms": "Se–Se", "nearest_distance_angstrom": 3.57, "work_of_separation_J_per_m2": 0.325, "rigid_pull_angstrom_and_J_per_m2": [[-0.361, 0.0551], [-0.181, 0.0117], [-0.001, 0.0], [0.179, 0.0081], [0.359, 0.0276], [0.539, 0.0528], [0.719, 0.08], [0.899, 0.107], [1.079, 0.1324]], "one_layer_as_it_lies_in_the_joint": {"method": "r²SCAN+rVV10 without spin–orbit coupling", "band_gap_eV": 0}, "bilayer": {"method": "r²SCAN+rVV10 without spin–orbit coupling", "band_gap_eV": 0}}, "structure_before_relaxing": {"lattice_angstrom": [[3.4385, 0.0, 0.0], [-1.7193, 9.2658, 0.0], [0.0, 0.0, 25.92]], "symbols": ["Ta", "Ta", "Ni", "Se", "Se", "Se", "Se", "Se", "Se", "Ta", "Ta", "Ni", "Se", "Se", "Se", "Se", "Se", "Se"], "positions_angstrom": [[1.719, 2.73, 10.109], [0.0, 6.536, 9.234], [0.0, 0.0, 9.672], [0.0, 1.375, 11.557], [0.0, 1.9, 8.305], [0.0, 4.498, 11.075], [1.719, 4.768, 8.269], [1.719, 7.891, 7.787], [1.719, 7.366, 11.039], [0.0, 3.712, 16.686], [1.719, 7.517, 15.811], [1.719, 0.982, 16.248], [1.719, 2.357, 18.133], [1.719, 2.881, 14.881], [1.719, 5.479, 17.651], [0.0, 5.75, 14.845], [0.0, 8.873, 14.363], [0.0, 8.348, 17.615]], "layer": [0, 0, 0, 0, 0, 0, 0, 0, 0, 1, 1, 1, 1, 1, 1, 1, 1, 1]}, "structure": {"lattice_angstrom": [[3.3937, 0.0, 0.0], [-1.6969, 9.2569, 0.0], [0.0, 0.0, 25.92]], "symbols": ["Ta", "Ta", "Ni", "Se", "Se", "Se", "Se", "Se", "Se", "Ta", "Ta", "Ni", "Se", "Se", "Se", "Se", "Se", "Se"], "positions_angstrom": [[1.697, 2.762, 10.264], [0.0, 6.577, 9.372], [0.0, 0.038, 9.829], [0.0, 1.412, 11.692], [0.0, 1.919, 8.471], [0.0, 4.53, 11.198], [1.697, 4.805, 8.444], [1.697, 7.94, 7.95], [1.697, 7.405, 11.174], [0.0, 3.661, 16.549], [1.697, 7.476, 15.657], [1.697, 0.943, 16.092], [1.697, 2.297, 17.971], [1.697, 2.833, 14.747], [1.697, 5.432, 17.477], [0.0, 5.707, 14.723], [0.0, 8.826, 14.229], [0.0, 8.319, 17.45]], "layer": [0, 0, 0, 0, 0, 0, 0, 0, 0, 1, 1, 1, 1, 1, 1, 1, 1, 1]}, "run_times": ["r²SCAN+rVV10 relaxation of the lattice in the DFT code, 2 runs (18 atoms): 1,646 to 1,819 s each on 16 vCPUs (AMD EPYC, Intel Xeon).", "r²SCAN+rVV10 relaxation, 3 runs (9 to 18 atoms): 58 to 280 s each on 16 vCPUs (AMD EPYC).", "r²SCAN+rVV10 single points, 90 runs (18 atoms): 58 to 348 s each on 16 vCPUs (AMD EPYC, Intel Xeon).", "r²SCAN+rVV10 band edges, 2 runs (9 to 18 atoms): 130 to 154 s each on 16 vCPUs (AMD EPYC)."]}